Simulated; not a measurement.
{"formula": "Cs4La3CeTe8", "space_group": "R-3m", "property": "magnetic ground state among collinear orders", "method": {"name": "r²SCAN+rVV10", "program": "dft", "known_error": "On compounds of Ce, Yb and the actinides in our tests, it told rightly whether a magnet has a net moment or is an antiferromagnet in 29 of 41, and gave moments to 30 of 43 that have no magnetic order."}, "notes": ["The moments are spins alone, and a site's is that within a sphere whose radius is about 0.4 of its atom's shortest bond.", "The values with spin–orbit coupling rest on a further run, with no atom moved and the spins started along c. All the others leave it out. A small change in Ce's spin doesn't show that the coupling matters little.", "r²SCAN leaves the 4f electron of trivalent Ce at the Fermi level, which can make an insulator a metal. A partly filled 4f shell has several states in r²SCAN, and a calculation can end in one that is up to 0.1 eV per atom above the lowest.", "The moment on Ce is the spin alone, without the orbital moment, which opposes the spin and is usually larger."], "caution": "Some of these results are doubtful; see the notes after them.", "structure": {"cell": {"a": 9.439, "c": 26.554}, "sites": [["Cs", "3a", 0, 0, 0], ["Cs", "9e", 0.5, 0, 0], ["La", "9d", 0.5, 0, 0.5], ["Ce", "3b", 0, 0, 0.5], ["Te", "6c", 0, 0, 0.233], ["Te", "18h", 0.1656, 0.8344, 0.566]], "relaxed_in": "r²SCAN+rVV10", "starting_structure": "a calculated one from the Alexandria database"}, "values": {"magnetic_order": "ferromagnetic", "kind_of_order_is_decided_in_this_method": false, "net_moment_μB_per_formula_unit": 1.0, "magnetisation_T": 0.017, "site_moments_μB": {"Ce": 1.04}, "with_spin_orbit": {"sizes_of_spin_moments_μB": {"Ce": 1.03}, "net_spin_moment_μB_per_formula_unit": 0.99}, "without_it_on_the_same_k_points": {"sizes_of_spin_moments_μB": {"Ce": 1.04}, "net_spin_moment_μB_per_formula_unit": 1.0}, "list_of_orders": [{"order": "spins opposed in 2/3 of the Ce–Ce pairs at 9.44 Å and 2/3 at 10.39 Å", "energy_meV_per_magnetic_atom": -0.2}, {"order": "spins opposed in 2/3 of the Ce–Ce pairs at 9.44 Å and 1/3 at 10.39 Å", "energy_meV_per_magnetic_atom": -0.1}, {"order": "spins opposed in none of the Ce–Ce pairs at 9.44 Å and all at 10.39 Å", "energy_meV_per_magnetic_atom": 0.0}, {"order": "parallel spins", "energy_meV_per_magnetic_atom": 0}]}, "ground_state": {"method": "r²SCAN+rVV10", "program": "dft", "energy_above_hull_meV_per_atom": 0}, "notes_on_the_results": {"notes": ["By their coarse meshes of k-points, the list's energies can be several meV off.", "The magnetic order is undecided, since the lowest states are too close to rank with confidence. One of them has opposed spins and no net moment, and the values are for another. The spins lie 9.4 Å or more apart and hardly couple, so they would be paramagnetic at all but the lowest temperatures.", "No state is clearly lower than this one, of those found from five collinear starts. The list's distances and energies, per Ce, are from rougher runs with fewer k-points, on the structure relaxed from parallel spins. With the full k-points, and relaxed only where that promised a gain, the best other state lies 0.1 meV per Ce lower. That is so slight that parallel spins are shown by convention. The list leaves out the state without moments, which lies at +716.", "Beside the open 4f shell of trivalent Ce, the gap in r²SCAN+rVV10 usually opens at the 4f levels, and one of this size was typically a third of HSE06's in our tests."]}}